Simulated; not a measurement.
{"material": "amorphous Ge₃₀Te₃₇Se₃₃", "family": "infrared chalcogenide glasses", "design": {"base": "Se", "second": "Te", "second_percent": 37, "third": "Ge", "third_percent": 30, "fourth": null, "fourth_percent": 0}, "nominal_atomic_percent": {"Ge": 30.0, "Se": 33.0, "Te": 37.0}, "method": "One cell of this glass, which learned potentials quenched from the melt and DFT then relaxed. One cell's values scatter about the glass's. The melts were cooled under a load, which was chosen to bring six trial glasses near their measured densities. So fast a quench leaves more disorder than a real glass has, and the composition may really crystallise or unmix. VASP then calculated the cells in r²SCAN+rVV10 at one k-point, without spin. A cell counts as relaxed if no force is over 0.15 eV/Å. A learned potential proposes how the ions follow a strain or a field, and directions in which it slides are pinned. That can leave one cell's modulus a fifth too high. The moduli are Voigt's averages, an upper bound. Neighbours are counted within 0.4 Å of the sum of their covalent radii but not across four-membered rings, and their means are over the atoms. The mean bond length averages each kind of bond's median. The formation energy is from the elements' crystals and molecules, whose runs had their own cutoff and k-meshes, with no correction. The electrons' responses are plain r²SCAN's. The spectrum is of independent electrons on a finer mesh, with the empty bands raised by HSE06's shift. Tauc's line is fitted where α is 100,000 to 400,000 per cm. The index is at 1550 nm, from that spectrum alone. The index leaves out the defects' absorption, below the Tauc gap or under 0.25 eV in r²SCAN. A nearly gapless cell's index can be a fifth from the others'.", "check_against_measurements": {"summary": "Against measurements on chalcogenide films and glasses, this method's mean error, and its root-mean-square error in a change, were: density 3% low and 4% (32 cases, and 1 with no value); Young's modulus 14% low and 20% (32 cases); index 7% high and 11% (18 cases); dielectric constant κ 4% high and 24% (8 cases, and 2 with no value); Tauc gap 22% low and 29% (27 cases). Over amorphous materials of all sorts, they were 1% high and 2% for 50 bond lengths, and 1% high and 13% for 53 coordination numbers. Between like materials the Tauc gap did no better than predicting no change. There were too few cases to judge dielectric constant κ. No formation energy or thermal conductivity was compared.", "properties": {"density": {"bar": "met", "least_change_taken_as_resolved": "10%"}, "Young's modulus": {"bar": "missed, with an error in a change of 20%, against a bar of 13% and 44% for predicting no change", "least_change_taken_as_resolved": "22%"}, "refractive index": {"bar": "missed, with an error in a change of 11%, against a bar of 3.5% and 22% for predicting no change", "least_change_taken_as_resolved": "13%"}, "mean bond length": {"bar": "missed, with an error in a change of 2.7% among films, against a bar of 2% and 22% for predicting no change", "least_change_taken_as_resolved": "4%"}, "mean coordination number": {"bar": "missed, with an error in a change of 13% (15% among films), against a bar of 10% and 69% for predicting no change", "least_change_taken_as_resolved": "17%"}}, "failed": {"Tauc gap, between like materials": "an error in a change of 29%, against a bar of 9% and 24% for predicting no change"}}, "atoms_in_the_cell": {"Ge": 30, "Se": 33, "Te": 37}, "density_g_per_cm3": 4.861, "youngs_modulus_gpa": 15.571, "mean_coordination": 2.64, "mean_bond_length_angstrom": 2.524, "formation_energy_ev_per_atom": -0.06, "bulk_modulus_gpa": 14.751, "shear_modulus_gpa": 5.88, "failures": [], "structure_from_the_learned_potential": {"cubic_cell_side_angstrom": 14.729, "positions_angstrom": {"Ge": [[11.364, 2.957, 0.653], [6.204, 2.739, 5.376], [9.694, 2.832, 9.686], [3.871, 4.746, 14.269], [12.056, 7.22, 12.317], [13.216, 1.929, 5.577], [10.985, 10.718, 0.511], [0.917, 13.649, 6.326], [4.991, 6.734, 6.304], [7.493, 13.19, 11.72], [4.886, 9.99, 4.37], [10.266, 10.253, 12.932], [0.486, 2.895, 14.646], [12.936, 9.141, 0.771], [2.864, 3.169, 6.41], [0.513, 11.313, 13.75], [8.766, 3.249, 2.433], [12.121, 5.505, 9.733], [9.412, 1.204, 12.983], [2.732, 2.091, 12.152], [7.666, 0.429, 14.606], [6.122, 0.265, 2.624], [10.771, 0.455, 7.992], [1.659, 0.061, 13.118], [10.554, 9.048, 3.559], [3.953, 12.93, 4.244], [6.681, 7.621, 9.935], [3.461, 5.588, 9.811], [4.617, 7.703, 12.551], [3.392, 11.159, 12.321]], "Se": [[6.715, 6.67, 12.195], [0.721, 3.375, 12.35], [4.208, 3.389, 4.25], [0.259, 10.355, 1.189], [2.573, 12.715, 14.106], [6.023, 14.561, 12.999], [9.667, 4.639, 0.698], [11.69, 1.565, 13.509], [12.135, 4.878, 12.039], [10.532, 1.644, 2.473], [9.961, 7.877, 13.129], [2.74, 10.925, 3.799], [5.684, 5.728, 0.555], [3.807, 14.515, 2.471], [10.102, 4.941, 8.602], [1.311, 10.052, 11.874], [10.929, 1.473, 5.834], [13.864, 7.904, 13.668], [2.468, 3.57, 1.099], [11.817, 1.697, 9.764], [4.73, 3.208, 12.661], [5.813, 8.561, 2.784], [0.171, 0.511, 0.191], [6.953, 0.529, 4.825], [4.213, 8.124, 10.13], [12.307, 7.893, 10.043], [6.156, 12.004, 4.269], [7.627, 13.473, 1.551], [9.211, 9.707, 1.705], [6.32, 13.395, 9.651], [13.432, 4.111, 0.964], [2.662, 6.516, 13.222], [9.683, 14.063, 11.542]], "Te": [[13.204, 12.835, 12.919], [0.019, 13.385, 3.883], [10.093, 12.802, 3.898], [2.856, 1.029, 9.838], [12.186, 10.887, 11.229], [1.606, 7.401, 3.996], [12.354, 7.359, 2.613], [6.487, 2.464, 1.158], [0.965, 6.38, 10.522], [5.169, 9.267, 6.812], [4.938, 6.206, 3.611], [8.656, 12.444, 6.533], [0.846, 4.641, 3.976], [0.614, 14.17, 10.858], [8.237, 4.322, 4.737], [2.693, 5.907, 7.23], [8.292, 1.155, 8.244], [3.478, 14.034, 6.536], [4.56, 11.539, 9.984], [14.615, 0.994, 7.544], [4.633, 9.758, 14.138], [11.438, 13.116, 1.209], [6.721, 5.763, 8.074], [14.367, 4.919, 8.561], [5.212, 2.662, 7.773], [10.062, 8.42, 7.545], [8.425, 9.606, 9.411], [7.7, 10.747, 12.621], [8.701, 8.15, 5.144], [8.409, 3.316, 11.887], [14.559, 11.782, 7.839], [0.94, 9.327, 7.517], [14.123, 8.37, 5.339], [13.13, 4.54, 5.311], [14.373, 1.313, 3.335], [10.916, 12.592, 7.988], [11.999, 10.969, 4.553]]}}, "structure_relaxed_by_dft": {"cubic_cell_side_angstrom": 14.808, "positions_angstrom": {"Ge": [[11.564, 2.935, 0.732], [6.232, 2.739, 5.468], [9.804, 2.972, 9.855], [3.735, 4.629, 14.079], [12.136, 7.375, 12.336], [13.211, 1.84, 5.604], [10.803, 10.821, 0.452], [0.851, 13.631, 6.564], [5.006, 6.916, 6.245], [7.573, 13.374, 11.77], [4.959, 10.102, 4.096], [10.231, 10.331, 12.943], [0.575, 2.752, 14.779], [12.786, 9.294, 0.838], [2.882, 3.281, 6.48], [0.586, 11.161, 13.971], [8.91, 3.195, 2.507], [12.272, 5.63, 9.749], [9.568, 1.307, 13.074], [2.741, 1.91, 12.122], [7.928, 0.503, 14.738], [6.175, 0.041, 2.654], [10.791, 0.529, 8.164], [1.775, 14.689, 13.246], [10.248, 9.188, 3.471], [3.88, 13.019, 4.143], [6.569, 7.947, 9.742], [3.684, 5.869, 9.637], [5.022, 7.394, 13.357], [3.559, 10.983, 12.559]], "Se": [[6.801, 6.826, 11.873], [0.837, 3.344, 12.486], [4.252, 3.522, 4.335], [0.075, 10.414, 1.384], [2.659, 12.59, 14.296], [6.189, 14.585, 13.283], [9.879, 4.627, 0.834], [11.865, 1.647, 13.583], [12.342, 5.028, 12.077], [10.689, 1.591, 2.505], [9.981, 7.939, 13.068], [2.839, 11.011, 3.385], [5.647, 5.742, 0.186], [3.715, 0.007, 2.624], [10.175, 5.056, 8.752], [1.466, 9.86, 12.164], [10.912, 1.536, 6.011], [13.824, 8.127, 13.817], [2.545, 3.616, 1.071], [11.899, 1.796, 9.904], [4.729, 3.07, 12.572], [6.033, 8.535, 2.727], [0.373, 0.357, 0.313], [6.949, 0.541, 4.894], [4.207, 8.424, 9.832], [12.506, 8.01, 10.07], [6.156, 12.183, 4.167], [8.305, 13.64, 1.567], [8.952, 9.888, 1.595], [6.127, 13.712, 9.895], [13.675, 3.966, 1.139], [2.778, 6.567, 13.053], [9.764, 14.254, 11.607]], "Te": [[13.401, 12.759, 13.173], [14.735, 13.248, 4.153], [9.976, 13.003, 4.246], [2.718, 0.813, 9.816], [12.199, 11.067, 11.341], [1.081, 7.36, 3.645], [12.05, 7.496, 2.561], [6.664, 2.414, 1.271], [1.104, 5.959, 10.513], [4.859, 9.472, 6.586], [5.034, 6.241, 3.693], [8.697, 12.577, 6.694], [0.838, 4.589, 4.17], [0.537, 14.101, 11.045], [8.319, 4.285, 4.785], [2.72, 6.022, 7.086], [8.329, 1.307, 8.461], [3.463, 13.681, 6.624], [4.761, 11.548, 10.208], [14.683, 1.044, 7.614], [4.798, 9.722, 14.516], [10.978, 13.342, 0.894], [6.872, 6.075, 7.905], [14.366, 4.899, 8.429], [5.217, 2.694, 7.848], [10.129, 8.394, 7.407], [8.589, 9.701, 9.319], [7.73, 10.811, 12.285], [8.538, 8.231, 5.161], [8.578, 3.473, 12.084], [14.643, 11.717, 8.087], [1.027, 9.371, 7.457], [14.136, 8.488, 5.372], [13.014, 4.397, 5.05], [14.361, 1.044, 3.429], [10.946, 12.739, 8.187], [11.836, 11.021, 4.391]]}}, "run_times": ["melt and quench on a learned NEP in LAMMPS, and an anneal on PET-MAD-S 1.6, 6 runs (100 atoms): 913 to 975 s each on 4 vCPUs (AMD EPYC).", "r²SCAN+rVV10 relaxation in VASP, 6 runs (100 atoms): 1,010 to 2,536 s each on 16 vCPUs (AMD EPYC).", "r²SCAN response to a field in VASP, 2 runs (100 atoms): 1,829 to 5,379 s each on 16 vCPUs (AMD EPYC, Intel Xeon).", "r²SCAN+rVV10 force constants in VASP, 2 runs (100 atoms): 610 to 1,131 s each on 16 vCPUs (AMD EPYC).", "r²SCAN+rVV10 elastic constants in VASP, 6 runs (100 atoms): 989 to 1,657 s each on 16 vCPUs (AMD EPYC, Intel Xeon).", "HSE06 levels in VASP, 4 runs (100 atoms): 215 to 271 s each on 16 vCPUs (AMD EPYC, Intel Xeon).", "r²SCAN optical spectrum in VASP, 4 runs (100 atoms): 802 to 869 s each on 16 vCPUs (AMD EPYC).", "r²SCAN response to a field in VASP, with no result, 2 runs: 135 to 5,453 s each on 16 vCPUs (AMD EPYC)."]}